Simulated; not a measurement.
{"formula": "RbNa6BiO6", "space_group": "R-3m", "property": "electric field gradients and quadrupole couplings", "method": {"name": "r²SCAN", "program": "dft", "known_error": "In our tests on 74 crystals, 83 quadrupole couplings of various elements lay typically 10% from the measured ones, and within 25% four times in five, though small ones can be far off."}, "notes": ["The gradients are for atoms at rest. Vzz is the tensor's principal value of largest size. A coupling is the size of eQVzz/h, for the isotope's tabulated quadrupole moment Q (Stone, IAEA, INDC(NDS)-0833, 2021, and for Bi arXiv:2503.19488). The gradients are calculated with harder PAW data than usual, which can change the gradients at elements other than Bi by about a tenth.", "Spin–orbit coupling is left out, which can move the gradients at and beside Bi. In our tests it moved some heavy elements' by next to nothing, and Bi's in Bi₂Se₃ by over half.", "The remaining notes are on the crystal's structure and ground state.", "The gap in r²SCAN is typically 20 to 30% too narrow, by our tests."], "caution": "Some of these results are doubtful; see the notes after them.", "structure": {"cell": {"a": 9.463, "c": 7.956}, "sites": [["Rb", "3a", 0, 0, 0], ["Na", "18g", 0.3387, 0, 0.5], ["Bi", "3b", 0, 0, 0.5], ["O", "18h", 0.1081, 0.8919, 0.6572]], "relaxed_in": "r²SCAN", "starting_structure": "a calculated one, made by putting other elements into a structure from the Materials Project or the Crystallography Open Database and relaxing it with the learned potential PET-OMat"}, "values": {"sites": {"Rb": {"Vzz_1e21_V_per_m2": -10.7, "asymmetry": 0.0, "isotope": "87Rb", "quadrupole_coupling_size_MHz": 34.5, "highest_NQR_line_MHz": 17.2}, "Na": {"Vzz_1e21_V_per_m2": -1.85, "asymmetry": 0.91, "isotope": "23Na", "quadrupole_coupling_size_MHz": 4.66, "highest_NQR_line_MHz": 2.63}, "Bi": {"Vzz_1e21_V_per_m2": 3.16, "asymmetry": 0.0, "Vzz_axis": "along c", "isotope": "209Bi", "quadrupole_coupling_size_MHz": 32.2, "highest_NQR_line_MHz": 5.37}, "O": {"Vzz_1e21_V_per_m2": 10.2, "asymmetry": 0.14, "isotope": "17O", "quadrupole_coupling_size_MHz": 6.3, "highest_NQR_line_MHz": 1.88}}}, "ground_state": {"method": "r²SCAN", "program": "dft", "energy_above_hull_meV_per_atom": 36, "magnetic_order": "none"}, "notes_on_the_results": {"notes": ["By Löwdin's projections, Bi's p orbital along the axis of Vzz holds 0.58 electrons, and the two across it 0.60 each on average. These counts move charge from anions to cations, so they compare only between sites with like neighbours, and to about 0.03 electron. In our tests an imbalance of under 0.2 electron followed the gradient poorly.", "Where the asymmetry is near 1, Vzz's sign and axis say little."]}, "run_times": {"this_property": ["r²SCAN single point with electric field gradients (14 atoms, 176 k-points, 800 eV cutoff): 24 s on 4 vCPUs (Intel Xeon).", "r²SCAN single point (14 atoms, 176 k-points): 21 s on 4 vCPUs (Intel Xeon).", "Together these used 3.0 vCPU-minutes."]}}